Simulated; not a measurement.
{"formula": "ScCo3Ga2", "space_group": "P6/mmm", "property": "orbital make-up of the electronic states", "method": {"name": "r²SCAN, with Löwdin's projections of the states", "program": "our DFT code", "known_error": "In our tests on 61 crystals, our DFT code and VASP agreed within 0.05 eV on a centre and 1 point on a share nine times in ten, but another choice of orbitals often changes a share by 10 to 60% of itself, and typically moves a centre by 0.1 eV, or by 0.3 for an early metal's d and 0.7 for a metal's p."}, "notes": ["Our DFT code projects the states on free atoms' orbitals, made orthogonal by Löwdin's method, and our own script averages over energy, so counts and shares are approximate.", "A shell's centre is the mean energy of the middle 80% of its filled states, over all its element's atoms, and its marks are the means around their 10% and 90% points. Its count includes its share of the bonds, so a formally empty shell has one too.", "Energies are from the Fermi level, and states are counted down to −12 eV, or −17 for Sc 3d, Ga 4s and Ga 4p. A shell may have gaps between its marks, so its centre is a mean and needn't be a level. Weight in a distant band can pull a mark far out, and the centre too.", "Densities of states are of both spins, and are converged to about 5%, except beside narrow peaks and in dips. Those at the Fermi level are averaged over about 0.1 eV, so beside a steep edge they take in its tail.", "The rest of the states lies in shells that aren't named, such as most elements' outer s, or in no orbital, as between the atoms. Most metals' empty p shells aren't projected on, so their neighbours' counts and shares take in part of that weight.", "The d shell of Sc is wide enough to take in part of the neighbours' states, so its weight in the filled states and at the Fermi level can be too high.", "The remaining notes are on the crystal's structure and ground state.", "r²SCAN puts the magnetic metals Cr, Fe and Co too low in energy beside many of their compounds, so one that has been made can seem unstable, most of all where that element is among its competing phases.", "r²SCAN can give a metal moments that are too large, or that the real one lacks, and can choose the wrong order."], "structure": {"cell": {"a": 8.562, "c": 3.976}, "sites": [["Sc", "1a", 0, 0, 0], ["Sc", "2d", "1/3", "2/3", 0.5], ["Co", "3f", 0.5, 0, 0], ["Co", "6l", 0.1837, 0.3674, 0], ["Ga", "6k", 0.3118, 0, 0.5]], "relaxed_in": "r²SCAN", "starting_structure": "a guess, made by putting other elements into another crystal's structure, and relaxing or resizing it with learned potentials"}, "values": {"filled_shells": {"Sc 3d": {"electrons_per_atom": 1.8, "centre_eV": -2.15, "lower_mark_eV": -5.8, "upper_mark_eV": -0.4}, "Co 3d": {"electrons_per_atom": 7.8, "centre_eV": -2.42, "lower_mark_eV": -4.3, "upper_mark_eV": -0.8}, "Ga 4s": {"electrons_per_atom": 1.2, "centre_eV": -7.34, "lower_mark_eV": -9.9, "upper_mark_eV": -2.7}, "Ga 4p": {"electrons_per_atom": 2.6, "centre_eV": -3.79, "lower_mark_eV": -7.5, "upper_mark_eV": -0.9}}, "states_at_the_fermi_level_per_eV_per_atom": 0.6, "mean_states_per_eV_per_atom_in_ranges_from_the_fermi_level": {"−1.5 to 0 eV": 0.81, "−0.3 to 0 eV": 0.73, "0 to 0.3 eV": 0.57, "0 to 1.5 eV": 0.79}, "shares_at_the_fermi_level_percent": {"Co 3d": 64, "Ga 4p": 12, "Sc 3d": 12, "Ga 4s": 1, "the rest": 11}, "states_at_the_fermi_level_per_eV_per_atom_of_its_element": {"Sc 3d": 0.42, "Co 3d": 0.76, "Ga 4s": 0.019, "Ga 4p": 0.21}}, "ground_state": {"method": "r²SCAN", "program": "our DFT code", "energy_above_hull_meV_per_atom": 62, "magnetic_order": "antiferromagnetic"}, "notes_on_the_results": {"notes": ["Within 1.5 eV of the Fermi level the density of states, per eV and atom and averaged over about 0.1 eV, is highest (1.23) at +0.65 eV. Within 1.5 eV of the Fermi level it is lowest (0.50) at +0.10 eV."]}, "run_times": {"this_property": ["Our DFT code, r²SCAN single point with density of states (36 atoms, 5×5×5 k-mesh, 9×9×9 k-mesh for the density of states, spin-polarised): 3.3 min on 16 vCPUs (Intel Xeon)."]}}